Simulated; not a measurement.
{"formula": "Ta3Mn2Fe", "space_group": "P4/mmm", "property": "relaxed structure and formation energy", "method": {"name": "r²SCAN", "program": "our DFT code", "known_error": "On magnetic metals in our tests, it missed measured formation enthalpies by 0.08 eV per atom and volumes by 2% on average. Its competing phases and elements may have used any of our builds. Put on one zero, their energies agreed within 0.13 meV per atom in nine of ten, but about one magnetic run in fifty ended in another state."}, "notes": ["A learned potential took the relaxation's first steps, and DFT finished it. No distortion of lower symmetry was looked for, except any that an order of spins or orbitals brings, so the crystal may be unstable against one.", "The values with spin–orbit coupling rest on a further run, with no atom moved and the spins started along c. All the others leave it out. In our tests on six compounds, our DFT code and VASP differed by 0.01 eV per atom on average in the coupling's effect on the formation energy.", "The hull is built from a list of measured and predicted phases of these elements, in the same method. Most of those were relaxed by a learned potential and then loosely by DFT, which in a few left the potential's cell as it was.", "In our tests the cohesive energies of 22 transition metals missed by 0.4 eV per atom on average, and a compound carries its elements' errors in proportion.", "The states at the Fermi level are averaged over about 0.1 eV.", "A label such as Ta1 counts that element's sites, in the structure's order.", "The formation energy is relative to bcc Ta, antiferromagnetic δ-Mn (lower in r²SCAN than its usual form) and ferromagnetic bcc Fe.", "Our list of phases has no other structure of this formula, so none was compared.", "r²SCAN puts the magnetic metals Cr, Fe and Co too low in energy beside many of their compounds, so one that has been made can seem unstable, most of all where that element is among its competing phases. In our tests, the formation energies of CoSb, Co₂P, Zr₂Co, HfCo₂, FeGe, FeSi and Cr₃Si lay about 0.1 to 0.2 eV per atom above measured ones, but those of Pt's alloys with Cr or Fe (CrPt₃, FePt, FePt₃ and Fe₃Pt) lay about as far below.", "r²SCAN can give a metal moments that are too large, or that the real one lacks, and can choose the wrong order."], "caution": "Some of these results are doubtful; see the notes after them.", "structure": {"cell": {"a": 3.053, "c": 9.123}, "sites": [["Ta", "1a", 0, 0, 0], ["Ta", "2g", 0, 0, 0.3325], ["Mn", "2h", 0.5, 0.5, 0.1671], ["Fe", "1d", 0.5, 0.5, 0.5]], "relaxed_in": "r²SCAN", "before_relaxation": {"source": "a calculated one from the Alexandria database", "space_group": "P4/mmm", "cell": {"a": 3.064, "c": 9.159}, "sites": [["Ta", "1a", 0, 0, 0], ["Ta", "2g", 0, 0, 0.3327], ["Mn", "2h", 0.5, 0.5, 0.1676], ["Fe", "1d", 0.5, 0.5, 0.5]]}}, "values": {"formation_energy_eV_per_atom": -0.092, "energy_above_hull_meV_per_atom": 26, "cohesive_energy_eV_per_atom": 5.92, "band_gap_eV": 0.0, "states_at_fermi_level_per_eV_per_atom": 0.57, "unenhanced_sommerfeld_coefficient_mJ_per_K2_per_mol_of_atoms": 1.35, "density_g_per_cm3": 13.84, "volume_Å3_per_atom": 14.17, "magnetic_order": "ferromagnetic", "kind_of_order_is_decided_in_this_method": false, "net_moment_μB_per_formula_unit": 0.82, "formation_energy_with_spin_orbit_eV_per_atom": -0.107, "band_gap_with_spin_orbit_eV": 0.0, "states_at_fermi_level_with_spin_orbit_per_eV_per_atom": 0.57, "dimensions_of_bonding": 3, "is_polar": false, "nearest_neighbours_Å": {"Ta–Mn": 2.63, "Ta–Fe": 2.64}, "neighbours": {"Ta1": "8 Mn at 2.64 Å and 6 Ta (2 at 3.03 and 4 at 3.05 Å)", "Ta2": "4 Mn at 2.63 Å, 4 Fe at 2.64 Å and 6 Ta (1 at 3.03, 4 at 3.05 and 1 at 3.06 Å)", "Mn": "8 Ta (4 at 2.63 and 4 at 2.64 Å), 1 Fe at 3.04 Å and 5 Mn at 3.05 Å", "Fe": "8 Ta at 2.64 Å, 2 Mn at 3.04 Å and 4 Fe at 3.05 Å"}, "lowest_mixture_of_other_formulas": [{"formula": "TaMn", "space_group": "Pm-3m", "share_of_atoms": 0.667, "formation_energy_eV_per_atom": -0.131, "structure_is_by_analogy": true}, {"formula": "Ta7Fe6", "space_group": "R-3m", "share_of_atoms": 0.167, "formation_energy_eV_per_atom": -0.089, "structure_is_from": "the Materials Project"}, {"formula": "Ta6Fe7", "space_group": "R-3m", "share_of_atoms": 0.167, "formation_energy_eV_per_atom": -0.094, "structure_is_from": "the Materials Project"}], "energy_above_that_mixture_meV_per_atom": 26}, "notes_on_the_results": {"notes": ["The relaxed crystal is itself among the listed phases, one from Alexandria.", "The magnetic order is undecided, since the lowest states are too close to rank with confidence."]}, "run_times": {"relaxation_and_ground_state": ["The learned potential PET-OMat, first guess at the structure, which DFT may not use (6 atoms): 10 s on 4 vCPUs (AMD EPYC).", "Our DFT code, r²SCAN single point, 24 runs: from 7 s (6 atoms, 486 k-points, light settings) to 33 s (12 atoms, 324 k-points, spin-polarised, light settings) on 4 vCPUs (AMD EPYC), summing to 7.6 min.", "Our DFT code, r²SCAN single point, 8 runs (spin-polarised): from 12 s (12 atoms, 400 k-points, light settings) to 51 s (24 atoms, 256 k-points) on 16 vCPUs (AMD EPYC), summing to 3.3 min.", "Our DFT code, r²SCAN relaxation, 13 runs (spin-polarised): from 9 s (6 atoms, 432 k-points, 5 steps) to 79 s (24 atoms, 256 k-points, 4 steps) on 16 vCPUs (AMD EPYC), summing to 5.2 min.", "Our DFT code, r²SCAN single point, 3 runs (6 atoms, spin-polarised, light settings): from 25 s (432 k-points) to 33 s (486 k-points) on 4 vCPUs (AMD EPYC), summing to 87 s.", "Our DFT code, r²SCAN single point with band energies (6 atoms, 1,024 k-points, bands at 234 k-points, spin-polarised): 14 s on 16 vCPUs (AMD EPYC).", "Our DFT code, r²SCAN single point with density of states (6 atoms, 200 k-points, 1,600-point k-mesh for the density of states, spin-polarised): 21 s on 4 vCPUs (AMD EPYC).", "Our DFT code, r²SCAN+SOC single point with density of states (6 atoms, 200 k-points, 1,600-point k-mesh for the density of states): 16 s on 16 vCPUs (AMD EPYC).", "Together these used 3.0 vCPU-hours."]}}